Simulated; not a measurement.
{"formula": "Sr2Rh3CuSb4", "space_group": "P-4m2", "property": "orbital make-up of the electronic states", "method": {"name": "r²SCAN, with Löwdin's projections of the states", "program": "our DFT code", "known_error": "In our tests on 61 crystals, our DFT code and VASP agreed within 0.05 eV on a centre and 1 point on a share nine times in ten, but another choice of orbitals often changes a share by 10 to 60% of itself, and typically moves a centre by 0.1 eV, or by 0.3 for an early metal's d and 0.7 for a metal's p."}, "notes": ["Our DFT code projects the states on free atoms' orbitals, made orthogonal by Löwdin's method, and our own script averages over energy, so counts and shares are approximate.", "A shell's centre is the mean energy of the middle 80% of its filled states, over all its element's atoms, and its marks are the means around their 10% and 90% points. Its count includes its share of the bonds, so a formally empty shell has one too.", "Energies are from the Fermi level, and states are counted down to −12 eV, or −17 for Sb 5s and Sb 5p. A shell may have gaps between its marks, so its centre is a mean and needn't be a level. Weight in a distant band can pull a mark far out, and the centre too.", "Densities of states are of both spins, and are converged to about 5%, except beside narrow peaks and in dips. Those at the Fermi level are averaged over about 0.1 eV, so beside a steep edge they take in its tail.", "The rest of the states lies in shells that aren't named, such as most elements' outer s, or in no orbital, as between the atoms. Most metals' empty p shells aren't projected on, so their neighbours' counts and shares take in part of that weight.", "The empty d shell of Sr is projected on for the shares, and not for the counts.", "The d shell of Sr is wide enough to take in part of the neighbours' states, so its weight at the Fermi level can be too high.", "These states are calculated without spin–orbit coupling, which would split Sb 5p."], "values": {"filled_shells": {"Rh 4d": {"electrons_per_atom": 8.6, "centre_eV": -2.46, "lower_mark_eV": -4.5, "upper_mark_eV": -0.9}, "Cu 3d": {"electrons_per_atom": 9.8, "centre_eV": -3.14, "lower_mark_eV": -4.0, "upper_mark_eV": -2.3}, "Sb 5s": {"electrons_per_atom": 1.6, "centre_eV": -9.96, "lower_mark_eV": -11.2, "upper_mark_eV": -5.4}, "Sb 5p": {"electrons_per_atom": 3.7, "centre_eV": -3.49, "lower_mark_eV": -5.5, "upper_mark_eV": -0.7}}, "states_at_the_fermi_level_per_eV_per_atom": 0.49, "mean_states_per_eV_per_atom_in_ranges_from_the_fermi_level": {"−1.5 to 0 eV": 0.69, "−0.3 to 0 eV": 0.54, "0 to 0.3 eV": 0.5, "0 to 1.5 eV": 0.37}, "shares_at_the_fermi_level_percent": {"Rh 4d": 37, "Sb 5p": 34, "Sr 4d": 15, "Sb 5s": 4, "Cu 3d": 3, "the rest": 7}, "states_at_the_fermi_level_per_eV_per_atom_of_its_element": {"Sr 4d": 0.35, "Rh 4d": 0.6, "Cu 3d": 0.14, "Sb 5s": 0.051, "Sb 5p": 0.41}}, "structure": {"cell": {"a": 4.619, "c": 10.424}, "sites": [["Sr", "2g", 0, 0.5, 0.2453], ["Rh", "1a", 0, 0, 0], ["Rh", "2g", 0, 0.5, 0.6199], ["Cu", "1b", 0.5, 0.5, 0], ["Sb", "1c", 0.5, 0.5, 0.5], ["Sb", "1d", 0, 0, 0.5], ["Sb", "2g", 0, 0.5, 0.8732]], "relaxed_in": "r²SCAN", "starting_structure": "a calculated one from the Alexandria database"}, "ground_state": {"method": "r²SCAN", "program": "our DFT code", "energy_above_hull_meV_per_atom": 47, "magnetic_order": "none"}, "notes_on_the_results": {"notes": ["Within 1.5 eV of the Fermi level the density of states, per eV and atom and averaged over about 0.1 eV, is highest (0.79) at −1.30 eV. Within 1.5 eV of the Fermi level it is lowest (0.26) at +1.10 eV."]}, "run_times": {"this_property": ["Our DFT code, r²SCAN single point with density of states, 2 runs (10 atoms, 256 k-points, 1,372-point k-mesh for the density of states): 39 to 41 s each on 16 vCPUs (AMD EPYC).", "Of these, the runs added for the analysis of the shells (methods run: r²SCAN) used 11 vCPU-minutes.", "Of these, the runs added for the analysis of the Fermi level (methods run: r²SCAN) used 10 vCPU-minutes.", "A calculation may also rest on runs that weren't added for it."]}}